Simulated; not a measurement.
{"formula": "HgSe", "space_group": "F-43m", "property": "relaxed structure and ground state", "method": {"name": "RPBE", "program": "dft", "in_general": "The crystal is relaxed with density functional theory in a plane-wave PAW code, using RPBE, a GGA functional, with spin. DFT starts from a learned potential's guess (PET-MAD or PET-OMat) where that lies near the starting structure, and from the starting structure too where the guess goes far. A few collinear magnetic orders are tried wherever a moment survives, and the relaxation keeps the starting symmetry unless such an order lowers it. All this is at 0 K, for perfectly ordered crystals, without zero-point energy, spin–orbit coupling, a Hubbard U or long-range dispersion forces."}, "values": {"volume_Å3_per_atom": 32.06, "density_g_per_cm3": 7.24, "formation_energy_eV_per_atom": -0.062, "band_gap_eV": 0.0, "magnetic_order": "none"}, "structure": {"cell": {"a": 6.354}, "sites": [["Hg", "4a", 0, 0, 0], ["Se", "4c", 0.25, 0.25, 0.25]], "relaxed_in": "RPBE", "starting_structure": "a measured one from the Crystallography Open Database", "before_relaxation": {"space_group": "F-43m", "cell": {"a": 6.072}, "sites": [["Hg", "4a", 0, 0, 0], ["Se", "4c", 0.25, 0.25, 0.25]]}}, "measured": ["Measured at an unlisted temperature: a = 6.084 Å (Earley, American Mineralogist 35, 337, 1950; COD 9000047). The relaxed volume is 13.9% larger.", "The calculation began from the structure of COD 1538962 (Inorganic Materials (USSR) 25, 198, 1989)."], "notes_on_the_results": {"notes": ["Relaxed HgSe: space group F-43m, 2 atoms in the primitive cell, 32.06 Å³ per atom, 7.24 g/cm³", "Neighbours: Hg has 4 Se at 2.75 Å [HgSe₄ tetrahedron]. Se has 4 Hg at 2.75 Å.", "Formation energy: −0.062 eV per atom, from fcc Hg (space group Fm-3m, not its usual form) and trigonal Se (space group P3_121).", "Magnetism: no moments. No lower state came from starting with parallel spins.", "Band gap (RPBE): none, or under 0.05 eV, as the valence and conduction bands touch or nearly do. The density of states at the Fermi level, averaged over about 0.1 eV, is under 0.02 per eV per atom."]}, "run_times": {"this_calculation": ["RPBE single point, 4 runs (2 atoms): from 1 s (1,024 k-points, light settings) to 4 s (1,024 k-points, spin-polarised, light settings) on 4 vCPUs (Intel Xeon), summing to 10 s.", "RPBE relaxation, 2 runs (2 atoms): 9 s (15×15×15 k-mesh, 2 steps) and 31 s (12×12×12 k-mesh, 5 steps) on 4 vCPUs (Intel Xeon).", "RPBE single point with band energies, 3 runs (2 atoms, 9×9×9 k-mesh): from 2 s (bands at 2 k-points) to 7 s (bands at 376 k-points) on 4 vCPUs (Intel Xeon), summing to 13 s.", "Together these used 4.2 vCPU-minutes."]}}